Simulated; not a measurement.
{"formula": "La2Cu2O2TeS", "space_group": "P4mm", "property": "point defect", "of": {"defect": "Mg on Cu's site"}, "method": {"name": "HSE06 supercell at one k-point, with the atoms held where r²SCAN left them after a search in PBEsol, and corrected for its size", "program": "VASP 6.6.1, with our DFT code for the band gap and the permittivities, and pydefect 0.10.1 for the correction"}, "notes": ["Charges from +1 to −1 were calculated, in a supercell of 64 atoms whose images lie 11.5 Å apart. There, at one mean-value k-point, away from Γ, VASP relaxed eleven defect structures with PBEsol, and then, with r²SCAN, the best at each charge that the defect held. A relaxation stops, often at its first step in the second functional, once it is predicted to gain under 4 meV more in the first or 8 meV in the second, and that gain is counted. One that runs out of steps may have up to 50 meV left. The size correction (after Kumagai and Oba) uses a static permittivity of 17 to 23 by axis.", "This Mg has its usual valence at a charge of +1, so at −1 the last electrons may be trapped on the host's atoms beside it, or lie in its own 3s shell. Only the nearest neighbours are listed, so longer bonds may be left out.", "The remaining notes are on the crystal's structure and ground state.", "r²SCAN puts Cu's and Ag's filled d levels too high, so such a compound's gap is typically 0.6 to 1.1 eV too narrow, and can close.", "With spin–orbit coupling a gap in r²SCAN is usually too narrow, so it needn't be nearer the real one than the gap without."], "caution": "Some of these results are doubtful; see the notes after them.", "values": {"host_band_gap_eV": 2.3, "stable_charges": [1, -1], "further_charges_may_be_stable": true, "transition_levels": [{"charges": "+1/-1", "above_valence_band_eV": 2.03, "below_conduction_band_eV": 0.28}]}, "structure": {"cell": {"a": 4.075, "c": 9.011}, "sites": [["La", "1a", 0, 0, 0], ["La", "1b", 0.5, 0.5, 0.2725], ["Cu", "2c", 0.5, 0, 0.6798], ["O", "2c", 0.5, 0, 0.1371], ["Te", "1a", 0, 0, 0.488], ["S", "1b", 0.5, 0.5, 0.8194]], "relaxed_in": "r²SCAN", "starting_structure": "a calculated one from the Open Quantum Materials Database"}, "ground_state": {"method": "r²SCAN", "program": "our DFT code", "energy_above_hull_meV_per_atom": 25, "magnetic_order": "none"}, "notes_on_the_results": {"notes": ["VASP then ran HSE06 on four of the defect's structures and on the perfect cell, with the atoms held. Those are the states that were stable in r²SCAN or might become so, and the hybrid hasn't tested any other charge. The valence-band top is the perfect cell's highest level, moved by r²SCAN's step from its k-point to the true top, and the gap of 2.3 eV is HSE06's by our DFT code. These values leave out spin–orbit coupling, which narrows the ground state's gap by 0.13 eV.", "As the Fermi level rises through the gap, the defect's charge goes from +1 to −1. (+1/−1) lies 2.03 eV above the valence-band top and 0.28 eV below the conduction-band bottom. It takes more than one electron at once, but there the charge 0 lies 0.07 eV higher, so near that a negative U isn't shown.", "Counting from the valence-band top, the study from r²SCAN's energies, in the same gap, has (+1/−1) at 1.91 eV.", "At a charge of +1, it has 2 S at 2.43 Å, 2 Te at 2.68 Å and 4 Cu at 2.99 Å, where Cu had 2 S at 2.39 Å, 2 Te at 2.67 Å and 4 Cu at 2.88 Å. At a charge of −1, it has 2 S at 2.44 to 2.64 Å, 2 Cu at 2.54 to 3.02 Å and 2 Te at 2.74 to 2.95 Å, where Cu had 2 S at 2.39 Å, 2 Te at 2.67 Å and 4 Cu at 2.88 Å (of which 2 Cu are now 3.24 to 3.47 Å away), and lies 0.6 Å off the site, and one Cu atom has moved 1.0 Å off its site.", "Much of the conduction-band bottom lies on La, whose 4f levels r²SCAN misplaces, so the defect's levels are less sure than usual. At a charge of −1 the extra electrons spread widely from each of the search's usual starting structures that settled in PBEsol, whose conduction band lies too low. So four distorted starting structures were relaxed again at a k-point where that band lies 0.35 eV higher. The lowest structure that kept those electrons localised was relaxed in r²SCAN at the usual k-point, and kept them there too."], "on_the_method": {"known_error": "Twenty donors' levels were 0.13 eV from measured ones on average, but the eight deeper than 0.1 eV were 0.3 off and the worst 1.2."}}, "run_times": {"this_property": ["Our DFT code, r²SCAN single point (8 atoms, 64 k-points): 10 s on 4 vCPUs (AMD EPYC).", "Our DFT code, HSE06 single point with band energies (8 atoms, 64 k-points, bands at 1 k-point): 45 s on 16 vCPUs (AMD EPYC).", "Our DFT code, r²SCAN single point with band energies (8 atoms, 128 k-points, bands at 4 k-points): 12 s on 4 vCPUs (AMD EPYC).", "Our DFT code, r²SCAN DFPT Γ-point phonons, permittivity and Born charges with their ground state (8 atoms, 100 k-points, 324-point k-mesh for the density and further k-points of its own for the field's response): 37 s on 16 vCPUs (AMD EPYC).", "pydefect, finite-size charge corrections, 16 runs: 2 to 4 s each on 4 vCPUs, summing to 42 s.", "Its runs, timed or not, include those on the perfect crystal, and the semilocal search for the defect's structures."]}}